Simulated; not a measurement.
{"material": "amorphous SiO₂/largely crystalline HfO₂ with an oxide layer of 75% Mo and 25% Te", "family": "dipole layers between amorphous silica and largely crystalline hafnia", "design": {"dopant": "Te", "codopant": "Mo", "share": 75}, "added_cations_1e14_per_cm2": {"Mo": 5.44, "Te": 1.81}, "method": "Learned potentials made this structure. NEP89 quenched the two films, and PET-MAD relaxed them, and then, with every mass set to 25 u, melted the middle of the stack at 5000 K, held it at 3200 K for 4.5 ps, cooled it to 1400 K in 9 ps and then to 100 K, and relaxed it. r²SCAN at 500 eV (PAW, Γ point, dipole correction) then relaxed it for up to 12 steps, towards 0.12 eV/Å. Atoms tagged 0 stayed where the potentials put them, and those tagged 2 moved as one body. The undoped stacks' and crystalline oxides' values were calculated beforehand in the DFT code, with the same PAW files. A threshold shift is the vacuum step of a blank, which is the same stack with a layer of HfO₂, less this stack's.", "check_against_measurements": "This method missed its check: for six elements, differences between mean shifts were 0.32 V off, where 0.25 was allowed and predicting no change gives 0.44. That supports a large change's direction, and not its size. The other quantities are unchecked. No measured shift was compared for Mo. No measured shift was compared for Te.", "limits": "There is no silicon channel, gate metal or fixed charge, and the layer was put at the interface by hand. The potentials have no explicit long-range electrostatics. PET-MAD's energies favour large dipoles more than r²SCAN's do, so it probably exaggerates differences between layers. The slab's free faces can set its gap. The melt's height is fixed by an assumed volume for each oxide, which the added thickness mostly repeats.", "note": "This is one small glass. Its step scatters from glass to glass by 0.6 to 1.2 V, depending on the layer, so only the mean of many is a prediction. A state's shares are as the DFT code divides it among the atoms, and another division would give other shares.", "zero_of_the_shifts": "The blank only adds HfO₂ to HfO₂, which should shift nothing, yet its vacuum step lies 0.26 ± 0.05 V from that of the stack with no layer, for an unknown cause. So the zero of these shifts is unsure by about that much, and those from the blank were mostly more negative than the measured ones.", "threshold_shift_of_all_cells_V": {"mean": -0.479, "standard_error": 0.072, "cells": 123, "mean_from_the_stack_with_no_layer": -0.195}, "r2SCAN": {"vacuum_step_hafnia_less_silica_eV": -0.536, "slab_gap_eV": 1.41, "highest_filled_state_shares": {"O": 0.96, "Si": 0.0, "Hf": 0.04, "Te": 0.0, "Mo": 0.0}, "lowest_empty_state_shares": {"O": 0.38, "Si": 0.01, "Hf": 0.0, "Te": 0.01, "Mo": 0.6}, "threshold_shift_V": -1.144, "largest_force_left_eV_per_angstrom": 0.114, "dopants": {"Mo": {"effective_coordination_number": 4.07, "oxygen_bond_angstrom": 1.792, "share_of_its_oxygens_on_Si": 0.28, "share_of_its_oxygens_on_Hf": 0.32}, "Te": {"effective_coordination_number": 3.55, "oxygen_bond_angstrom": 1.969, "share_of_its_oxygens_on_Si": 0.38, "share_of_its_oxygens_on_Hf": 0.25}}, "Si_O_Si_bridges": 42, "oxygens_on_one_Si": 12, "O_O_bonds": 0}, "structure_from_the_learned_potentials": {"cell_angstrom": [10.5, 10.5, 31.0], "elements": "O O Si O O Si O Si Si O O O Si O O O O O O O O O O Si O O O O O Si Si O Si Si O O O O Si O O O O Si Si O Si Si Si O O Si Si O Si O O O Si O O O Si O Si O O Si O O O Si O O Hf O O O Hf O Hf O O O O O O Hf O O Hf O O O O O Hf O Hf O Hf O Hf O Hf Hf O Hf Hf Hf O Hf O O Hf O O Hf O Hf O Hf O O O O O O O O Hf Hf O Hf O O O O Hf O Hf O O O O O O O Te O O O Mo O Mo O Te O O O O O Mo Mo Mo O O Mo O O O O O O", "tags": "101110010000011110111100011001100101111000100010100000101101001000011010121221211211122112111121122211222212222121212122112212211112111222211212111111111111111111111111111111", "positions_angstrom": [[5.115, 6.963, 13.062], [4.267, 9.809, 8.903], [2.077, 1.627, 11.492], [10.009, 3.008, 13.601], [0.552, 2.14, 11.308], [1.011, 0.326, 6.856], [6.202, 9.382, 6.983], [1.816, 9.231, 12.079], [4.406, 6.244, 7.324], [1.91, 1.123, 5.754], [3.037, 5.492, 7.715], [6.726, 3.792, 5.295], [10.164, 8.204, 6.743], [1.169, 6.495, 10.034], [0.435, 8.483, 12.504], [5.062, 0.102, 13.023], [8.464, 3.08, 11.625], [7.624, 4.59, 7.713], [2.222, 9.1, 10.512], [2.52, 1.559, 17.741], [2.695, 3.535, 16.157], [2.749, 1.128, 10.125], [8.337, 10.475, 7.973], [10.288, 6.881, 9.284], [7.386, 8.302, 9.022], [1.863, 3.992, 9.475], [2.904, 8.644, 13.154], [5.408, 3.419, 7.577], [9.9, 5.67, 8.278], [5.701, 7.824, 14.317], [6.026, 5.922, 12.204], [10.489, 1.35, 7.561], [3.357, 1.663, 6.281], [1.457, 5.034, 10.64], [8.288, 2.269, 6.641], [0.108, 4.608, 11.463], [3.111, 2.714, 12.097], [4.022, 4.285, 13.942], [7.744, 7.848, 10.515], [9.252, 4.658, 5.791], [2.946, 2.609, 7.562], [0.332, 9.541, 6.13], [5.106, 4.683, 11.719], [2.288, 4.052, 7.89], [7.985, 3.82, 6.323], [8.599, 2.178, 9.277], [7.534, 2.446, 10.468], [4.647, 9.438, 7.362], [2.78, 10.182, 9.418], [0.233, 6.815, 6.108], [1.908, 10.267, 8.08], [6.268, 4.406, 8.566], [8.918, 1.454, 7.88], [4.84, 5.424, 5.959], [3.898, 4.47, 15.515], [10.433, 8.205, 8.357], [2.622, 5.218, 11.75], [6.537, 3.618, 9.93], [7.622, 9.087, 7.636], [9.203, 7.136, 10.45], [4.16, 0.255, 6.509], [5.475, 5.844, 8.533], [10.009, 3.18, 11.979], [4.175, 7.852, 7.115], [10.364, 5.351, 6.746], [8.543, 8.26, 6.584], [1.026, 4.237, 6.889], [3.715, 4.188, 12.376], [6.708, 6.684, 10.97], [4.233, 2.712, 5.365], [7.707, 9.152, 11.45], [5.255, 3.833, 5.98], [6.465, 6.956, 19.378], [6.745, 0.763, 25.645], [1.464, 2.772, 21.527], [6.748, 4.262, 25.655], [1.494, 0.761, 25.645], [9.03, 9.786, 21.084], [2.789, 9.503, 25.276], [4.171, 6.202, 20.559], [6.433, 6.1, 21.467], [9.515, 2.511, 23.886], [0.075, 4.25, 22.084], [1.351, 5.804, 17.534], [3.705, 10.226, 19.608], [9.187, 7.763, 25.697], [6.793, 6.009, 23.693], [9.791, 6.023, 21.261], [2.732, 4.403, 21.769], [6.79, 9.513, 23.688], [4.391, 8.237, 20.036], [3.606, 2.173, 20.863], [5.565, 4.348, 21.975], [5.548, 7.858, 21.988], [6.794, 2.519, 23.691], [8.074, 7.316, 21.682], [1.498, 3.897, 18.031], [1.542, 6.007, 23.693], [2.792, 2.507, 25.279], [6.746, 7.764, 25.646], [7.23, 9.284, 21.667], [8.027, 4.13, 15.402], [8.041, 9.509, 25.272], [4.262, 9.505, 23.886], [0.128, 0.761, 24.172], [8.042, 2.509, 25.276], [6.058, 9.528, 20.025], [8.042, 6.01, 25.278], [2.791, 6.004, 25.281], [0.127, 7.76, 24.172], [3.935, 7.757, 25.703], [5.154, 0.908, 20.365], [3.94, 4.255, 25.705], [7.121, 1.861, 20.32], [5.376, 7.757, 24.175], [3.434, 3.896, 18.564], [4.264, 6.007, 23.892], [2.362, 10.058, 18.178], [1.494, 7.756, 25.648], [0.131, 4.26, 24.176], [4.535, 8.573, 15.195], [0.463, 9.57, 21.188], [9.186, 0.757, 25.696], [9.513, 9.511, 23.88], [7.192, 5.408, 13.231], [3.934, 0.752, 25.699], [1.544, 2.517, 23.692], [0.314, 7.65, 22.073], [2.767, 8.34, 21.193], [5.752, 0.45, 22.125], [2.436, 7.148, 16.676], [5.381, 4.259, 24.179], [3.285, 8.097, 18.281], [4.182, 4.093, 20.44], [8.12, 4.772, 20.976], [4.267, 2.509, 23.892], [1.54, 9.508, 23.689], [9.19, 4.258, 25.699], [5.376, 0.757, 24.173], [1.067, 5.973, 20.335], [2.304, 6.446, 21.707], [1.497, 4.26, 25.654], [0.676, 0.896, 21.932], [9.514, 6.01, 23.889], [5.286, 1.875, 18.458], [6.811, 8.857, 13.835], [0.87, 3.076, 19.69], [9.44, 6.477, 14.224], [3.386, 9.976, 14.567], [1.254, 7.423, 15.048], [5.104, 3.62, 16.244], [8.603, 3.436, 18.458], [4.179, 2.239, 17.149], [1.742, 1.723, 14.617], [7.968, 7.248, 18.332], [6.756, 1.163, 11.052], [0.701, 6.714, 13.452], [7.76, 0.85, 13.561], [1.855, 0.318, 12.433], [2.316, 9.4, 16.224], [6.342, 6.708, 15.329], [6.034, 4.303, 19.294], [7.906, 5.722, 14.943], [0.806, 3.116, 14.927], [6.781, 10.409, 12.583], [1.379, 4.707, 14.363], [8.056, 8.881, 17.952], [7.533, 3.483, 19.76], [8.284, 6.312, 16.809], [4.504, 0.901, 16.088], [0.821, 9.717, 19.256], [9.328, 6.794, 19.36], [0.166, 3.11, 16.588], [3.809, 5.988, 15.958]]}, "structure_after_r2SCAN": {"cell_angstrom": [10.5, 10.5, 31.0], "elements": "O O Si O O Si O Si Si O O O Si O O O O O O O O O O Si O O O O O Si Si O Si Si O O O O Si O O O O Si Si O Si Si Si O O Si Si O Si O O O Si O O O Si O Si O O Si O O O Si O O Hf O O O Hf O Hf O O O O O O Hf O O Hf O O O O O Hf O Hf O Hf O Hf O Hf Hf O Hf Hf Hf O Hf O O Hf O O Hf O Hf O Hf O O O O O O O O Hf Hf O Hf O O O O Hf O Hf O O O O O O O Te O O O Mo O Mo O Te O O O O O Mo Mo Mo O O Mo O O O O O O", "tags": "101110010000011110111100011001100101111000100010100000101101001000011010121221211211122112111121122211222212222121212122112212211112111222211212111111111111111111111111111111", "positions_angstrom": [[5.231, 7.098, 13.268], [4.267, 9.809, 8.903], [2.235, 1.806, 11.479], [10.141, 3.254, 13.72], [0.697, 2.311, 11.431], [1.011, 0.326, 6.856], [6.202, 9.382, 6.983], [2.008, 9.459, 12.223], [4.406, 6.244, 7.324], [1.91, 1.123, 5.754], [3.037, 5.492, 7.715], [6.726, 3.792, 5.295], [10.164, 8.204, 6.743], [1.215, 6.568, 9.976], [0.634, 8.736, 12.695], [5.392, 0.26, 13.203], [8.642, 3.255, 11.598], [7.624, 4.59, 7.713], [2.327, 9.239, 10.636], [2.897, 2.002, 17.955], [2.928, 3.844, 16.26], [2.758, 1.229, 10.07], [8.337, 10.475, 7.973], [10.288, 6.881, 9.284], [7.386, 8.302, 9.022], [1.882, 4.047, 9.486], [3.096, 8.92, 13.343], [5.408, 3.419, 7.577], [9.9, 5.67, 8.278], [5.926, 8.019, 14.425], [6.181, 6.109, 12.384], [10.489, 1.35, 7.561], [3.357, 1.663, 6.281], [1.571, 5.151, 10.641], [8.288, 2.269, 6.641], [0.288, 4.784, 11.587], [3.342, 2.875, 11.98], [3.981, 4.476, 13.949], [7.816, 7.958, 10.53], [9.252, 4.658, 5.791], [2.946, 2.609, 7.562], [0.332, 9.541, 6.13], [5.332, 4.833, 11.869], [2.288, 4.052, 7.89], [7.985, 3.82, 6.323], [8.599, 2.178, 9.277], [7.649, 2.572, 10.517], [4.647, 9.438, 7.362], [2.794, 10.246, 9.431], [0.233, 6.815, 6.108], [1.908, 10.267, 8.08], [6.268, 4.406, 8.566], [8.918, 1.454, 7.88], [4.84, 5.424, 5.959], [4.039, 4.784, 15.511], [10.433, 8.205, 8.357], [2.818, 5.37, 11.65], [6.584, 3.675, 9.953], [7.622, 9.087, 7.636], [9.228, 7.159, 10.459], [4.16, 0.255, 6.509], [5.475, 5.844, 8.533], [10.158, 3.366, 12.094], [4.175, 7.852, 7.115], [10.364, 5.351, 6.746], [8.543, 8.26, 6.584], [1.026, 4.237, 6.889], [3.872, 4.356, 12.358], [6.748, 6.901, 11.116], [4.233, 2.712, 5.365], [7.896, 9.326, 11.371], [5.255, 3.833, 5.98], [7.006, 7.437, 19.489], [7.386, 1.263, 25.798], [2.084, 3.235, 21.699], [7.39, 4.762, 25.808], [2.135, 1.261, 25.798], [9.641, 10.258, 21.267], [3.431, 10.003, 25.429], [4.739, 6.674, 20.656], [7.017, 6.59, 21.64], [10.156, 3.011, 24.039], [0.707, 4.77, 22.242], [1.726, 6.073, 17.711], [4.306, 10.67, 19.632], [9.828, 8.263, 25.85], [7.434, 6.509, 23.846], [10.373, 6.496, 21.397], [3.321, 4.893, 21.857], [7.431, 10.012, 23.841], [4.949, 8.695, 20.116], [4.185, 2.651, 20.982], [6.131, 4.835, 22.075], [6.145, 8.34, 22.132], [7.436, 3.019, 23.844], [8.67, 7.794, 21.78], [1.872, 4.142, 18.175], [2.183, 6.507, 23.846], [3.433, 3.006, 25.432], [7.387, 8.264, 25.799], [7.818, 9.786, 21.805], [8.389, 4.51, 15.599], [8.683, 10.009, 25.424], [4.903, 10.005, 24.039], [0.769, 1.26, 24.324], [8.684, 3.009, 25.428], [6.634, 9.994, 20.159], [8.684, 6.51, 25.431], [3.432, 6.504, 25.434], [0.768, 8.26, 24.325], [4.576, 8.257, 25.856], [5.738, 1.368, 20.462], [4.581, 4.755, 25.858], [7.67, 2.331, 20.35], [6.017, 8.257, 24.328], [3.857, 4.303, 18.658], [4.906, 6.507, 24.045], [2.881, 10.466, 18.292], [2.135, 8.256, 25.801], [0.772, 4.76, 24.329], [4.882, 8.933, 15.286], [1.079, 10.045, 21.388], [9.828, 1.257, 25.849], [10.155, 10.011, 24.033], [7.384, 5.654, 13.392], [4.576, 1.252, 25.852], [2.186, 3.016, 23.845], [0.919, 8.118, 22.227], [3.365, 8.829, 21.313], [6.357, 0.951, 22.236], [2.725, 7.471, 16.87], [6.022, 4.759, 24.332], [3.747, 8.468, 18.383], [4.742, 4.579, 20.509], [8.688, 5.218, 21.155], [4.908, 3.009, 24.045], [2.182, 10.008, 23.842], [9.831, 4.758, 25.852], [6.017, 1.257, 24.326], [1.632, 6.495, 20.462], [2.884, 6.925, 21.836], [2.139, 4.759, 25.806], [1.285, 1.373, 22.113], [10.156, 6.51, 24.042], [5.743, 2.36, 18.53], [7.102, 8.886, 13.776], [1.341, 3.462, 19.904], [9.657, 6.814, 14.201], [3.685, 10.29, 14.688], [1.374, 7.766, 15.344], [5.333, 4.033, 16.205], [9.208, 4.027, 18.618], [4.553, 2.689, 17.288], [1.988, 2.112, 14.602], [8.494, 7.677, 18.434], [6.904, 1.315, 11.186], [0.997, 7.034, 13.704], [8.148, 0.887, 13.571], [2.122, 0.548, 12.493], [2.683, 9.755, 16.333], [6.572, 6.958, 15.491], [6.598, 4.779, 19.375], [8.188, 6.075, 15.064], [0.967, 3.395, 15.055], [7.065, 10.521, 12.637], [1.419, 5.062, 14.598], [8.671, 9.317, 18.122], [8.099, 3.987, 19.889], [8.672, 6.81, 16.828], [4.753, 1.274, 16.276], [1.41, 10.146, 19.447], [9.836, 7.138, 19.436], [0.475, 3.279, 16.751], [3.938, 6.334, 15.867]]}, "run_times": ["melt and quench of 2 cells with the learned potential PET-MAD, 64 runs (174 atoms): 2,649 to 7,517 s each on 4 vCPUs (AMD EPYC, Intel Xeon).", "r²SCAN relaxation, 128 runs (174 atoms): 119 to 996 s each on 16 vCPUs (AMD EPYC, Intel Xeon).", "HSE06 single point, 4 runs (174 atoms): 611 to 1,104 s each on 16 vCPUs (AMD EPYC, Intel Xeon)."]}